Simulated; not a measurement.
{"formula": "ZrRh2Cu", "space_group": "P4/mmm", "property": "orbital make-up of the electronic states", "method": {"name": "r²SCAN, with Löwdin's projections of the states", "program": "our DFT code", "known_error": "In our tests on 61 crystals, our DFT code and VASP agreed within 0.05 eV on a centre and 1 point on a share nine times in ten, but another choice of orbitals often changes a share by 10 to 60% of itself, and typically moves a centre by 0.1 eV, or by 0.3 for an early metal's d and 0.7 for a metal's p."}, "notes": ["Our DFT code projects the states on free atoms' orbitals, made orthogonal by Löwdin's method, and our own script averages over energy, so counts and shares are approximate.", "A shell's centre is the mean energy of the middle 80% of its filled states, over all its element's atoms, and its marks are the means around their 10% and 90% points. Its count includes its share of the bonds, so a formally empty shell has one too.", "Energies are from the Fermi level, and states are counted down to −12 eV, or −17 for Zr 4d. A shell may have gaps between its marks, so its centre is a mean and needn't be a level. Weight in a distant band can pull a mark far out, and the centre too.", "Densities of states are of both spins, and are converged to about 5%, except beside narrow peaks and in dips. Those at the Fermi level are averaged over about 0.1 eV, so beside a steep edge they take in its tail.", "The rest of the states lies in shells that aren't named, such as most elements' outer s, or in no orbital, as between the atoms. Most metals' empty p shells aren't projected on, so their neighbours' counts and shares take in part of that weight."], "structure": {"cell": {"a": 4.015, "c": 3.662}, "sites": [["Zr", "1a", 0, 0, 0], ["Rh", "2e", 0, 0.5, 0.5], ["Cu", "1c", 0.5, 0.5, 0]], "relaxed_in": "r²SCAN", "starting_structure": "a calculated one from the Alexandria database"}, "values": {"filled_shells": {"Zr 4d": {"electrons_per_atom": 3.0, "centre_eV": -2.91, "lower_mark_eV": -4.7, "upper_mark_eV": -0.7}, "Rh 4d": {"electrons_per_atom": 8.4, "centre_eV": -2.34, "lower_mark_eV": -4.3, "upper_mark_eV": -0.5}, "Cu 3d": {"electrons_per_atom": 9.7, "centre_eV": -2.64, "lower_mark_eV": -3.9, "upper_mark_eV": -1.3}}, "states_at_the_fermi_level_per_eV_per_atom": 0.72, "mean_states_per_eV_per_atom_in_ranges_from_the_fermi_level": {"−1.5 to 0 eV": 1.23, "−0.3 to 0 eV": 1.36, "0 to 0.3 eV": 0.38, "0 to 1.5 eV": 0.2}, "shares_at_the_fermi_level_percent": {"Rh 4d": 62, "Zr 4d": 13, "Cu 3d": 11, "the rest": 15}, "states_at_the_fermi_level_per_eV_per_atom_of_its_element": {"Zr 4d": 0.36, "Rh 4d": 0.89, "Cu 3d": 0.31}}, "ground_state": {"method": "r²SCAN", "program": "our DFT code", "energy_above_hull_meV_per_atom": 0, "magnetic_order": "none"}, "notes_on_the_results": {"notes": ["Within 1.5 eV of the Fermi level the density of states, per eV and atom and averaged over about 0.1 eV, is highest (1.86) at the lower end of that range. Within 1.5 eV of the Fermi level it is lowest (0.11) at +0.85 eV."]}, "run_times": {"this_property": ["Our DFT code, r²SCAN single point with density of states (4 atoms, 810 k-points, 4,608-point k-mesh for the density of states): 25 s on 4 vCPUs (AMD EPYC)."]}}